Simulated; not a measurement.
{"formula": "In3AlAs4", "space_group": "P-43m", "property": "core-level binding energy in X-ray photoemission", "of": {"line": "In 3d5/2"}, "method": {"name": "HSE06 without the valence electrons' spin–orbit coupling, with a core electron taken out of one atom in a supercell of 32 atoms, and the valence electrons relaxed (ΔSCF)", "program": "dft", "known_error": "In our tests without moments, this calculation in HSE06 put 15 measured lines of elements past Ti too low by 0.4 to 2.8 eV, so only differences between one element's crystals should be set against measurements."}, "notes": ["The hole leaves the supercell charged. The DFT code adds 0.20 eV for its periodic images, with the electrons' permittivity of 11.0 that it gives in r²SCAN.", "Counted from the valence band's top, an energy tells as much of that top as of the atom's charge, and a spectrum that is counted from the Fermi level would lie higher.", "The energies are the calculation's own, with no measured line to set their scale. In the supercell, the DFT code's search for a lower state of the electrons was off. Satellites, vibrations and surfaces are left out."], "caution": "The crystal's structure or ground state is in some doubt; see the notes after the results.", "values": {"binding_energy_from_the_valence_band_top_eV": 441.19, "counted_from": "the valence band's top"}, "structure": {"cell": {"a": 5.972}, "sites": [["In", "3c", 0, 0.5, 0.5], ["Al", "1a", 0, 0, 0], ["As", "4e", 0.2391, 0.2391, 0.2391]], "relaxed_in": "r²SCAN+rVV10", "starting_structure": "an ordered model of a disordered alloy, made by putting other elements into a structure from the Materials Project or the Crystallography Open Database and relaxing it with the learned potential PET-OMat"}, "ground_state": {"method": "r²SCAN+rVV10", "program": "dft", "energy_above_hull_meV_per_atom": 8, "magnetic_order": "none"}, "notes_on_the_results": {"notes": ["The same calculation in plain r²SCAN gives 443.74 eV. Part of that difference is the core's own, and alike in all of the element's crystals.", "The remaining notes are on the crystal's structure and ground state.", "At its size, the gap in r²SCAN+rVV10 is typically 20 to 40% too narrow, by our tests, and can be under half the real one."]}, "run_times": {"this_property": ["HSE06 single point (8 atoms, 32 k-points): 13 s on 16 vCPUs (AMD EPYC).", "r²SCAN DFPT permittivity and Born charges with their ground state (8 atoms, 256 k-points, 256-point k-mesh for the density and further k-points of its own for the field's response): 22 s on 16 vCPUs (AMD EPYC).", "pydefect, image-charge correction: 1 s on 4 vCPUs (AMD EPYC).", "HSE06 ΔSCF core-level binding energy from a ground state and a spin-polarised core-hole run (32 atoms, 2×2×2 k-mesh): 10 min on 16 vCPUs (AMD EPYC).", "r²SCAN+rVV10 single point (8 atoms, 32 k-points): 7 s on 4 vCPUs (AMD EPYC).", "r²SCAN single point (8 atoms, 32 k-points): 6 s on 4 vCPUs (AMD EPYC).", "r²SCAN ΔSCF core-level binding energy from a ground state and a spin-polarised core-hole run (32 atoms, 2×2×2 k-mesh): 32 s on 16 vCPUs (AMD EPYC).", "Together these used 3.1 vCPU-hours."]}}